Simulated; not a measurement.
{"material": "amorphous Ge₁₂Sb₁₁Te₅₀Se₂₇", "family": "selector and phase-change alloys", "design": {"base": "Te", "second": "Sb", "second_percent": 11, "third": "Se", "third_percent": 27, "fourth": "Ge", "fourth_percent": 12}, "nominal_atomic_percent": {"Ge": 12.0, "Sb": 11.0, "Se": 27.0, "Te": 50.0}, "method": "One cell of this glass, which learned potentials quenched from the melt and DFT then relaxed. One cell's values scatter about the glass's. The melts were cooled under a load, which was chosen to bring six trial glasses near their measured densities. So fast a quench leaves more disorder than a real glass has, and the composition may really crystallise or unmix. VASP then calculated the cells in r²SCAN+rVV10 at one k-point, without spin. A cell counts as relaxed if no force is over 0.15 eV/Å. A learned potential proposes how the ions follow a strain or a field, and directions in which it slides are pinned. That can leave one cell's modulus a fifth too high. The moduli are Voigt's averages, an upper bound. Neighbours are counted within 0.4 Å of the sum of their covalent radii but not across four-membered rings, and their means are over the atoms. The mean bond length averages each kind of bond's median. The formation energy is from the elements' crystals and molecules, whose runs had their own cutoff and k-meshes, with no correction. The electrons' responses are plain r²SCAN's. The spectrum is of independent electrons on a finer mesh, with the empty bands raised by HSE06's shift. Tauc's line is fitted where α is 100,000 to 400,000 per cm. The index is at 1550 nm, from that spectrum alone. The index leaves out the defects' absorption, below the Tauc gap or under 0.25 eV in r²SCAN. A nearly gapless cell's index can be a fifth from the others'.", "check_against_measurements": {"summary": "Against measurements on chalcogenide films and glasses, this method's mean error, and its root-mean-square error in a change, were: density 3% low and 4% (32 cases, and 1 with no value); Young's modulus 14% low and 20% (32 cases); index 7% high and 11% (18 cases); dielectric constant κ 4% high and 24% (8 cases, and 2 with no value); Tauc gap 22% low and 29% (27 cases). Over amorphous materials of all sorts, they were 1% high and 2% for 50 bond lengths, and 1% high and 13% for 53 coordination numbers. Between like materials the Tauc gap did no better than predicting no change. There were too few cases to judge dielectric constant κ. No formation energy or thermal conductivity was compared.", "properties": {"density": {"bar": "met", "least_change_taken_as_resolved": "10%"}, "Young's modulus": {"bar": "missed, with an error in a change of 20%, against a bar of 13% and 44% for predicting no change", "least_change_taken_as_resolved": "22%"}, "refractive index": {"bar": "missed, with an error in a change of 11%, against a bar of 3.5% and 22% for predicting no change", "least_change_taken_as_resolved": "13%"}, "mean bond length": {"bar": "missed, with an error in a change of 2.7% among films, against a bar of 2% and 22% for predicting no change", "least_change_taken_as_resolved": "4%"}, "mean coordination number": {"bar": "missed, with an error in a change of 13% (15% among films), against a bar of 10% and 69% for predicting no change", "least_change_taken_as_resolved": "17%"}}, "failed": {"Tauc gap, between like materials": "an error in a change of 29%, against a bar of 9% and 24% for predicting no change"}}, "atoms_in_the_cell": {"Ge": 12, "Sb": 12, "Se": 27, "Te": 51}, "density_g_per_cm3": 5.241, "youngs_modulus_gpa": 18.37, "mean_coordination": 2.51, "mean_bond_length_angstrom": 2.667, "formation_energy_ev_per_atom": -0.028, "static_dielectric_constant": 23.819, "refractive_index": 3.635, "tauc_gap_ev": 0.958, "bulk_modulus_gpa": 14.659, "shear_modulus_gpa": 7.114, "electronic_dielectric_constant": 12.786, "hse06_gap_between_levels_at_gamma_ev": 1.083, "failures": [], "structure_from_the_learned_potential": {"cubic_cell_side_angstrom": 15.012, "positions_angstrom": {"Ge": [[11.421, 0.002, 14.953], [0.427, 12.618, 8.21], [14.637, 5.303, 13.802], [1.99, 5.995, 7.161], [2.819, 7.823, 13.132], [13.25, 14.988, 6.882], [6.525, 0.821, 9.441], [9.836, 1.365, 2.843], [6.664, 0.834, 6.124], [13.436, 2.002, 12.497], [8.669, 12.985, 4.806], [11.956, 2.593, 9.163]], "Sb": [[3.298, 10.915, 10.572], [0.676, 12.254, 3.713], [9.412, 8.326, 13.268], [12.477, 4.84, 6.726], [5.07, 4.235, 7.329], [14.786, 7.598, 11.198], [0.222, 1.196, 4.068], [1.695, 4.561, 3.695], [5.848, 2.024, 12.662], [1.876, 0.854, 12.723], [3.924, 11.124, 5.427], [7.975, 4.979, 14.957]], "Se": [[9.756, 5.72, 13.253], [13.049, 1.818, 5.441], [3.983, 6.072, 5.796], [0.715, 9.166, 13.014], [2.335, 2.412, 5.03], [4.441, 11.409, 12.941], [0.185, 5.748, 5.675], [0.556, 14.786, 7.247], [14.631, 3.33, 2.733], [13.909, 3.813, 8.631], [14.168, 3.073, 14.484], [13.184, 10.636, 10.869], [12.104, 0.225, 8.936], [3.506, 2.68, 11.828], [2.623, 11.858, 7.879], [10.314, 8.608, 10.83], [11.883, 1.595, 1.661], [0.136, 1.91, 10.926], [12.951, 6.119, 12.369], [10.312, 3.641, 7.831], [12.05, 7.161, 7.951], [13.884, 11.194, 7.069], [6.16, 14.678, 11.472], [3.092, 13.215, 4.166], [7.113, 2.998, 5.298], [13.194, 14.788, 13.389], [10.297, 14.764, 4.643]], "Te": [[11.377, 11.724, 9.364], [14.971, 6.576, 1.061], [5.574, 5.445, 13.494], [13.598, 10.208, 2.494], [5.833, 6.311, 3.149], [8.653, 12.24, 7.317], [8.736, 11.753, 1.037], [9.194, 9.458, 6.571], [9.045, 10.68, 3.631], [7.044, 6.018, 8.424], [4.578, 0.657, 7.72], [2.643, 4.253, 8.906], [2.688, 6.801, 0.729], [7.76, 7.414, 1.372], [10.486, 6.261, 9.768], [3.828, 8.104, 9.875], [12.516, 12.829, 5.561], [6.636, 8.557, 7.336], [0.144, 12.74, 10.807], [3.124, 3.654, 0.925], [6.367, 7.661, 11.893], [12.927, 8.46, 4.501], [10.604, 7.51, 3.239], [9.969, 13.296, 11.101], [1.617, 5.538, 12.099], [2.056, 12.564, 14.672], [5.743, 11.721, 1.367], [1.596, 9.94, 2.261], [9.194, 0.883, 13.911], [4.631, 9.752, 2.885], [0.175, 13.713, 1.329], [9.623, 3.765, 3.883], [7.852, 0.584, 1.309], [6.41, 14.081, 4.19], [11.944, 8.902, 14.507], [11.116, 2.736, 11.611], [7.14, 3.182, 10.384], [7.489, 10.193, 10.114], [12.336, 11.385, 13.513], [4.155, 14.644, 14.731], [1.865, 9.132, 5.114], [5.832, 9.557, 14.098], [11.347, 5.144, 2.032], [3.43, 0.95, 2.018], [11.515, 12.683, 1.12], [8.334, 11.496, 12.476], [2.701, 14.12, 10.697], [8.564, 0.246, 7.88], [5.552, 11.916, 9.181], [5.438, 3.675, 2.648], [1.632, 8.439, 8.049]]}}, "structure_relaxed_by_dft": {"cubic_cell_side_angstrom": 15.149, "positions_angstrom": {"Ge": [[11.477, 0.203, 0.03], [0.593, 12.829, 8.109], [14.684, 5.468, 13.882], [2.194, 5.965, 7.232], [3.022, 7.57, 13.022], [13.467, 0.065, 6.936], [6.61, 0.853, 9.674], [10.025, 1.474, 3.09], [6.778, 0.985, 6.306], [13.492, 2.099, 12.64], [8.711, 13.2, 4.949], [12.051, 2.628, 9.173]], "Sb": [[3.434, 10.721, 10.628], [0.81, 12.346, 3.821], [9.587, 8.643, 13.334], [12.387, 4.865, 6.712], [5.203, 4.015, 7.787], [15.031, 7.511, 11.085], [0.173, 1.319, 3.994], [1.788, 4.621, 3.79], [5.775, 1.852, 12.887], [1.82, 0.795, 12.869], [4.004, 11.11, 5.474], [8.186, 5.215, 0.021]], "Se": [[9.967, 6.02, 13.507], [13.247, 1.916, 5.503], [4.224, 5.703, 5.967], [1.089, 9.143, 12.706], [2.34, 2.38, 5.002], [4.466, 11.368, 12.946], [0.363, 5.773, 5.76], [0.663, 15.0, 7.149], [14.766, 3.557, 2.815], [13.898, 4.004, 8.682], [14.108, 3.278, 14.613], [12.801, 10.175, 11.296], [12.445, 0.278, 9.07], [3.506, 2.5, 11.858], [2.81, 12.098, 7.876], [10.892, 8.681, 11.006], [12.072, 1.634, 1.868], [0.088, 1.845, 11.096], [13.074, 6.533, 12.522], [10.486, 3.25, 7.502], [11.502, 7.058, 7.915], [14.139, 11.385, 7.07], [6.107, 14.691, 11.556], [3.277, 13.156, 4.05], [6.894, 3.17, 5.547], [13.277, 15.071, 13.658], [10.402, 14.965, 4.866]], "Te": [[11.877, 11.968, 9.716], [0.094, 6.774, 0.946], [5.799, 5.329, 13.527], [13.672, 10.355, 2.746], [5.867, 6.247, 3.043], [8.848, 12.396, 7.431], [8.393, 12.004, 1.059], [9.152, 9.699, 6.545], [8.83, 10.922, 3.655], [7.678, 6.21, 7.468], [4.656, 0.879, 7.881], [2.526, 4.168, 9.011], [2.804, 6.692, 0.542], [7.599, 7.692, 1.268], [9.611, 6.348, 9.463], [4.332, 7.902, 9.986], [12.698, 13.047, 5.666], [6.659, 8.819, 7.697], [0.061, 12.936, 10.663], [3.023, 3.578, 0.823], [6.623, 7.491, 11.868], [12.869, 8.518, 4.642], [10.635, 7.581, 3.286], [10.247, 13.607, 11.292], [1.516, 5.364, 12.155], [1.891, 12.668, 14.771], [5.525, 11.477, 1.167], [1.43, 9.948, 2.359], [9.309, 1.309, 14.227], [4.561, 9.619, 2.948], [0.225, 13.828, 1.405], [9.717, 3.922, 4.027], [8.083, 0.692, 1.522], [6.531, 14.468, 4.313], [11.806, 9.161, 15.022], [11.24, 2.912, 11.632], [7.035, 3.212, 10.713], [7.751, 10.324, 10.347], [12.388, 11.631, 14.082], [4.141, 14.564, 14.823], [1.909, 9.144, 5.256], [5.787, 9.443, 14.175], [11.275, 5.201, 2.064], [3.483, 0.877, 1.888], [11.326, 13.0, 1.195], [8.525, 11.849, 12.572], [2.637, 13.991, 10.932], [8.634, 0.304, 8.089], [5.684, 11.784, 9.21], [5.579, 3.738, 2.087], [1.97, 8.414, 8.13]]}}, "run_times": ["melt and quench on a learned NEP in LAMMPS, and an anneal on PET-MAD-S 1.6, 6 runs (96 to 102 atoms): 849 to 1,585 s each on 4 vCPUs (AMD EPYC).", "r²SCAN+rVV10 relaxation in VASP, 6 runs (96 to 102 atoms): 719 to 2,515 s each on 16 vCPUs (AMD EPYC, Intel Xeon).", "r²SCAN response to a field in VASP, 2 runs (96 to 102 atoms): 2,792 to 3,506 s each on 16 vCPUs (AMD EPYC, Intel Xeon).", "r²SCAN+rVV10 force constants in VASP, 2 runs (96 to 102 atoms): 700 to 731 s each on 16 vCPUs (AMD EPYC, Intel Xeon).", "r²SCAN+rVV10 elastic constants in VASP, 6 runs (96 to 102 atoms): 1,008 to 1,611 s each on 16 vCPUs (AMD EPYC, Intel Xeon).", "HSE06 levels in VASP, 4 runs (96 to 102 atoms): 191 to 362 s each on 16 vCPUs (AMD EPYC, Intel Xeon).", "r²SCAN optical spectrum in VASP, 4 runs (96 to 102 atoms): 758 to 1,196 s each on 16 vCPUs (AMD EPYC).", "r²SCAN response to a field in VASP, with no result, 2 runs: 133 to 227 s each on 16 vCPUs (AMD EPYC)."]}